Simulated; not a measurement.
{"formula": "KBOF2", "space_group": "P2_1/c", "property": "point defect", "of": {"defect": "interstitial O"}, "method": {"name": "r²SCAN supercell at one k-point, searched from several starting structures in PBEsol, corrected for its size, and set against HSE06's band edges", "program": "VASP 6.6.1, with our DFT code for the band edges and the permittivity, and pydefect 0.10.1 for the correction"}, "notes": ["Charges from +2 to −2 were calculated, in a supercell of 120 atoms whose images lie 11.9 Å apart. There, at one mean-value k-point, away from Γ, VASP relaxed 22 defect structures with PBEsol, and then, with r²SCAN, the best at each charge that the defect held. A relaxation stops, often at its first step in the second functional, once it is predicted to gain under 4 meV more in the first or 8 meV in the second, and that gain is counted. One that runs out of steps may have up to 50 meV left. The size correction (after Kumagai and Oba) uses a static permittivity of 4.8 to 5.6 by axis.", "The remaining notes are on the crystal's structure and ground state.", "The gap in r²SCAN is typically 20 to 30% too narrow, by our tests."], "caution": "Some of these results are doubtful; see the notes after them.", "values": {"stable_charges": null, "transition_levels": null, "formation_energy_with_fermi_level_at_valence_band_top_eV": null, "formation_energy_with_fermi_level_in_mid_gap_eV": null}, "structure": {"cell": {"a": 9.732, "b": 6.919, "c": 15.077, "beta": 128.7}, "sites": [["K", "4e", 0.1039, 0.0928, 0.431], ["K", "4e", 0.2852, 0.5664, 0.5823], ["K", "4e", 0.347, 0.7163, 0.8527], ["B", "4e", 0.0844, 0.1476, 0.1762], ["B", "4e", 0.2859, 0.1079, 0.6913], ["B", "4e", 0.346, 0.2332, 0.8654], ["O", "4e", 0.1414, 0.2386, 0.6256], ["O", "4e", 0.1999, 0.1392, 0.2967], ["O", "4e", 0.3576, 0.0828, 0.8062], ["F", "4e", 0.051, 0.549, 0.6313], ["F", "4e", 0.0896, 0.7152, 0.3665], ["F", "4e", 0.2292, 0.5818, 0.1357], ["F", "4e", 0.3431, 0.1514, 0.9531], ["F", "4e", 0.421, 0.1662, 0.6827], ["F", "4e", 0.4902, 0.6547, 0.0692]], "relaxed_in": "r²SCAN", "starting_structure": "a measured one from the Crystallography Open Database"}, "ground_state": {"method": "r²SCAN", "program": "our DFT code", "energy_above_hull_meV_per_atom": 0, "magnetic_order": "none"}, "notes_on_the_results": {"notes": ["The band edges are HSE06's, by our DFT code, 8.1 eV apart. Aligned by the mean electrostatic potential, HSE06's valence-band top lies 0.93 eV below r²SCAN's, and its conduction-band bottom 0.23 eV above r²SCAN's, whose gap is 6.96 eV with the supercell's settings. Unless it is said below, a deep level stays put while those edges move, so its depth changes by that edge's shift.", "The defect's levels aren't settled, since at a charge of +2 a run didn't finish or didn't settle.", "The study goes on without counting those runs of the defect, so none of the numbers below is settled. That leaves no calculated state at a charge of +2, though one there may be stable. It may lie far lower, so any formation energy below may be far too high, and any charge beyond those that were calculated is a guess. As the Fermi level rises through the gap, the defect's charge goes from +1 to 0, then −1, then −2. (+1/0) lies 1.04 eV above the valence-band top and 7.07 eV below the conduction-band bottom. (0/−1) lies 4.49 eV above the valence-band top and 3.62 eV below the conduction-band bottom. (−1/−2) lies 5.07 eV above the valence-band top and 3.04 eV below the conduction-band bottom.", "At a charge of −2, it has 1 B at 1.34 Å, and one B atom has moved 1.4 Å towards it. At a charge of −1, with one unpaired electron and 89% of the atoms' spin on two O, it has 1 B at 1.40 Å, and one F atom has moved 2.2 Å away from it. At a charge of 0, it has 1 O at 1.45 Å and 1 B at 1.46 Å, and one F atom has moved 0.8 Å away from it. At a charge of +1, with one unpaired electron and 94% of the atoms' spin on four O, it has 1 O at 1.35 Å and 1 B at 1.55 Å, and one F atom has moved 0.8 Å away from it.", "Formation energy, not settled: 2.45 eV with the Fermi level in mid-gap (1.40 eV at the valence-band top and −4.21 eV at the conduction-band bottom), under the conditions of growth that favour the defect most, with a chemical potential, counted from the element at 0 K, of −1.10 eV for O, in equilibrium with O₂ gas at 1000 K and 1 bar. Under the conditions that favour it least, it costs 3.36 eV more. Where the energy is below zero, the defect would form until it had moved the Fermi level.", "At a charge of −1 the defect can capture a hole from the valence-band top, which frees 4.49 eV. Its luminescence isn't settled, since its levels aren't, so these numbers are only for information. The atoms then move, by 11.0 amu^½ Å in mass-weighted distance, and give 3.49 eV to phonons, so the emission peaks at 1.00 eV. Of that relaxation, 0.45 eV is the correction for the cell's size, mostly for the ions' polarisation beyond it. The motion and its forces are only those within the cell. By the forces that set off that motion, the phonons' mean energy is 34 meV, and so the Huang–Rhys factor is 102. That makes the band 0.81 eV wide at half its height in the cold, and 1.07 eV at 300 K. The two states' parabolas cross 0.07 eV up, which is the classical barrier to capture without light. Any error in HSE06's gap passes into these energies.", "At a charge of +2 at least one starting structure didn't settle, or rearranged the whole cell, and is left out.", "Each charge's spin was chosen at a k-point that splits degenerate levels, and in PBEsol unless another came close there, so a higher one may be the true one. Only its likeliest places were calculated, so a lower one may have been missed. At a charge of −1 it has pushed one F so far that it may have taken that atom's site, and left that atom as the interstitial. The two may then cost less apart. Only the nearest neighbours are listed, so longer bonds may be left out."], "on_the_method": {"known_error": "This sort of defect wasn't checked systematically, but donors' levels deeper than 0.1 eV were 0.4 eV from measured ones on average, and anion vacancies' 0.6 eV; formation energies were 0.5 eV off for Schottky and Frenkel pairs, nearly all in halides, and a like calculation of neutral oxygen vacancies was 0.8 eV off."}}, "run_times": {"this_property": ["Our DFT code, r²SCAN single point (60 atoms, 12 k-points): 32 s on 4 vCPUs (Intel Xeon Platinum 8375C).", "Our DFT code, HSE06 single point (60 atoms, 8 k-points): 3.5 min on 32 vCPUs (Intel Xeon).", "Our DFT code, r²SCAN single point with band energies (60 atoms, 45 k-points, bands at 4 k-points): 18 s on 16 vCPUs (Intel Xeon).", "Our DFT code, r²SCAN DFPT Γ-point phonons, permittivity and Born charges with their ground state (60 atoms, 12 k-points, further k-points of its own for the field's response): 9 s on one H100 GPU.", "pydefect, finite-size charge corrections, 15 runs: 2 to 3 s each on 4 vCPUs, summing to 38 s.", "Its runs, timed or not, include those on the perfect crystal, and any on an element, but not those behind its hull of competing phases."]}}